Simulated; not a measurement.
{"formula": "InGaCl4", "space_group": "Pnma", "property": "band gap", "method": {"name": "HSE06, without phonons or spin–orbit coupling, but for the values that name the coupling", "program": "dft", "known_error": "In our tests on ten ionic halides to which it gave 4 to 6 eV, HSE06 was 1.1 to 2.6 eV narrower than the measured band gap."}, "notes": ["HSE06's band edges were sought on its k-mesh, at points where the ground state's bands lie at or near their edges, and where its own levels pointed to a narrower gap. So a place that symmetry doesn't fix is usually taken from those bands, and is only rough.", "Coordinates of k are in the reciprocal axes of the conventional cell."], "values": {"band_gap_eV": 4.47, "gap_type": "indirect", "valence_top_at": "near k = (0, 0.33, 0)", "conduction_bottom_at": "Γ", "least_direct_gap_eV": 4.5, "least_direct_gap_at": "Γ", "band_gap_with_spin_orbit_eV": 4.45}, "structure": {"cell": {"a": 10.502, "b": 6.974, "c": 9.312}, "sites": [["In", "4c", 0.2034, 0.25, 0.2271], ["Ga", "4c", 0.066, 0.25, 0.6861], ["Cl", "4c", 0.2443, 0.25, 0.5659], ["Cl", "4c", 0.3984, 0.25, 0.9509], ["Cl", "8d", 0.0653, 0.5015, 0.826]], "relaxed_in": "r²SCAN+rVV10", "starting_structure": "a calculated one from the Materials Cloud three-dimensional crystals database, as copied in the data set Massive Atomic Diversity"}, "ground_state": {"method": "r²SCAN+rVV10", "program": "dft", "energy_above_hull_meV_per_atom": 0, "band_gap_eV": 3.78, "magnetic_order": "none"}, "notes_on_the_results": {"notes": ["The gap with spin–orbit coupling is HSE06's, less the 0.02 eV that the coupling takes from the gap in r²SCAN on this structure."]}, "run_times": {"this_property": ["HSE06 single point with band energies (24 atoms, 12 k-points, bands at 6 k-points): 23 s on 32 vCPUs (AMD EPYC).", "r²SCAN single point (24 atoms, 16 k-points): 21 s on 4 vCPUs (AMD EPYC).", "r²SCAN single point (24 atoms, 60 k-points): 11 s on 16 vCPUs (AMD EPYC).", "r²SCAN single point with band energies, 2 runs (24 atoms, 16 k-points): 9 s (bands at 12 k-points) and 17 s (bands at 41 k-points) on 16 vCPUs (AMD EPYC).", "r²SCAN+SOC single point with band energies (24 atoms, 16 k-points, with a search for the band edges over many further k-points): 32 s on 16 vCPUs (AMD EPYC).", "Together these used 32 vCPU-minutes.", "Of these, the runs added for a study of the band edges with spin–orbit coupling (methods run: r²SCAN, r²SCAN+SOC) used 20 vCPU-minutes.", "A calculation may also rest on runs that weren't added for it."]}}